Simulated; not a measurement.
{"formula": "La2RuInC", "space_group": "P4/mmm", "property": "optical response and colour of a metal", "method": {"name": "r²SCAN", "program": "dft", "known_error": "In our tests on 21 metals, its reflectance near 633 nm missed the measured one by 4 percentage points in the median, but by 19 to 28 in copper, TiN and AuAl₂, and in an earlier test by 38 in VN."}, "notes": ["The spectrum is that of independent particles, without local fields or spin–orbit coupling. The free electrons' damping isn't calculated, but taken as 0.1 eV. The transitions between bands are smeared by 0.1 eV, and their lifetimes, which would smooth peaks and dips, are left out.", "A reflectance is a flat surface's at normal incidence, and the colour is that of its mirror reflection in daylight. They and ε are means over polarisations. The film is free-standing and has that mean ε, and the sunlight is AM1.5G. The sphere is far smaller than the wavelength, and a value for a range is a mean over photon energy.", "r²SCAN misplaces the f levels of La, so the transitions from or to them are unreliable.", "The lowest plasmon is taken as the first energy at which ε₁ rises through zero with an ε₂ under 2, or under 5 if that zero is sharp. The strongest peak of energy loss can lie far higher. Over 8 eV ε₁ often grazes zero, so the plasmon can be many eV wide, and another zero could have counted. Its energy hasn't been tested against measurement."], "values": {"unscreened_plasma_energy_of_free_electrons_eV": 3.95, "least_unscreened_plasma_energy_over_polarisations_eV": 3.72, "polarisation_of_plasmon_and_onset": "along c", "lowest_plasmon_eV": 12.1, "interband_onset_eV": null, "reflectance_percent": {"450 nm": 52, "550 nm": 55, "633 nm": 59, "650 nm": 59}, "permittivity_at_633_nm": {"ε1": -5.5, "ε2": 18}, "interband_ε2": {"0.5 eV": 45, "0.75 eV": 35, "1 eV": 26, "1.25 eV": 28, "1.5 eV": 26, "2 eV": 17, "3 eV": 9.0, "5 eV": 5.2}, "plasmonic_quality_−ε1/ε2_at_633_nm": 0.3, "colour_CIELAB": {"L*": 80, "a*": 2, "b*": 4, "C*": 5}, "sunlight_absorbed_by_an_opaque_piece_percent": 42, "daylight_through_a_10_nm_film_percent": 29, "width_of_hyperbolic_range_eV": 0.0, "absorption_of_a_small_sphere_in_water_um2_per_um3": {"400 to 700 nm": 21, "700 to 1350 nm": 5.6}, "mean_interband_ε2_from_800_to_2500_nm": 31}, "structure": {"cell": {"a": 5.435, "c": 3.933}, "sites": [["La", "2e", 0, 0.5, 0.5], ["Ru", "1a", 0, 0, 0], ["In", "1c", 0.5, 0.5, 0], ["C", "1b", 0, 0, 0.5]], "relaxed_in": "r²SCAN", "starting_structure": "a calculated one from the Alexandria database"}, "ground_state": {"method": "r²SCAN", "program": "dft", "energy_above_hull_meV_per_atom": 83, "magnetic_order": "none"}, "notes_on_the_results": {"notes": ["The free electrons' plasma energy is 3.95 eV (3.7 across c and 4.4 along c). The plasmon is given for light polarised along c, where the crystal conducts best. That polarisation's ε₁ first rises through zero at 5.10 eV, but with an ε₂ of 4.7 that is too damped to count as a plasmon. With such a loss a zero counts only if its width is under a fifth of its energy, and this one's width is 1.45 eV. The lowest zero that is sharp, or has little loss, is the plasmon at 12.10 eV.", "Up to 8 eV, the mean ε₂ of the transitions between bands has a local peak of 7.3 at 6.0 eV. For light polarised along c, the ε₂ of the transitions between bands is already over 1 at 0.3 eV, the lowest energy that is looked at, so no onset is given. A clear window, in which it stays under 1 just above the plasmon, is looked for only where the plasmon lies under 5 eV.", "At 633 nm, by axis, ε is −1.3 + 19i across c and −14 + 17i along c. Depending on the polarisation, it reflects 54% across c and 70% along c, a contrast of 16 points.", "Between 0.5 and 5 eV, a small sphere of it in water absorbs with its most prominent peak at 4.76 eV, where its cross-section for each volume is 74 μm² per μm³ and ε is −1.6 + 5.4i for the polarisation that absorbs most. The sphere's plasmon needs ε₁ near −3.5 and a small ε₂.", "From 1.08 eV to 1.46 eV, ε₁ is negative for one polarisation and positive for another, and that is the widest of several such stretches. But to count as hyperbolic it has to be larger in size than ε₂ in both, and no such range is 0.05 eV wide. Within that stretch it comes nearest at 1.31 eV, where ε is 4.2 + 24i across c and −7.4 + 41i along c."]}, "run_times": {"this_property": ["r²SCAN single point with independent-particle optics (5 atoms, 504 k-points, 252-point k-mesh for the optics, 92 bands, k·p interpolation between the k-points): 60 s on 4 vCPUs (AMD EPYC)."]}}